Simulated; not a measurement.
{"formula": "Ta3Nb4W2", "space_group": "C2/m", "property": "Bader charges", "method": {"name": "r²SCAN, with Bader's analysis of the density", "program": "our DFT code", "known_error": "In our tests on over 100 crystals, our DFT code's and VASP's mean charges of an element differed by 0.01 e in the median, and by about 0.3 e at most, in perchlorates, where our DFT code's match a calculation with all the electrons."}, "notes": ["Sites are numbered by element in the order of the structure's list, and are given only where an element's atoms differ by 0.05 e or more.", "A Bader charge is not an oxidation state: in a salt it's usually smaller, and in an alloy it also counts how the atoms share the space.", "Our own script averages the atoms' charges, and gives any maximum of the density on a bond between two like atoms of a non-metal or metalloid to those atoms.", "Electrons between the atoms, as in an electride, count as an atom's unless the density has a maximum there.", "The values leave out spin–orbit coupling."], "values": {"mean_charges_e": {"Ta": 0.21, "Nb": 0.19, "W": -0.68}, "charges_of_unlike_sites_e": {"Ta1": 0.31, "Ta2": 0.16, "Nb1": 0.26, "Nb2": 0.11}, "mean_basin_volumes_Å3": {"Ta": 17.3, "Nb": 16.7, "W": 19.3}}, "structure": {"cell": {"a": 13.868, "b": 3.251, "c": 7.342, "beta": 108.34}, "sites": [["Ta", "2a", 0, 0, 0], ["Ta", "4i", 0.1114, 0, 0.6767], ["Nb", "4i", 0.2195, 0, 0.3266], ["Nb", "4i", 0.4434, 0, 0.6664], ["W", "4i", 0.3306, 0, 0.9984]], "relaxed_in": "r²SCAN", "starting_structure": "a calculated one from the Alexandria database"}, "ground_state": {"method": "r²SCAN", "program": "our DFT code", "energy_above_hull_meV_per_atom": 22, "magnetic_order": "none"}, "run_times": {"this_property": ["Our DFT code, r²SCAN single point with Bader charges (9 atoms, 525 k-points): 17 s on 16 vCPUs (AMD EPYC)."]}}